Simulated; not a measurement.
{"formula": "SrH2Cl2", "space_group": "C2/m", "property": "spin–orbit splittings at the band edges", "method": {"name": "r²SCAN with spin–orbit coupling", "program": "dft", "known_error": "In our tests on 11 semiconductors with no atom heavier than tellurium, r²SCAN's split-off energies were typically 5% under the measured ones (in Carrier and Wei, arXiv:cond-mat/0403409), while its gaps are usually too narrow, and its spin splittings have had only one test against measurement (Sakano et al., arXiv:1205.3005)."}, "notes": ["The bands, and so the gap, were made self-consistent with spin–orbit coupling, with no atom moved.", "The crystal has an inversion, which with time reversal keeps every level twofold, so no band's spins are split.", "Coordinates of k are in the reciprocal axes of the conventional cell.", "The remaining notes are on the crystal's structure and ground state.", "The gap in r²SCAN+rVV10 is typically 20 to 30% too narrow, by our tests."], "values": {"r²SCAN_gap_without_the_coupling_eV": 6.56, "r²SCAN_gap_with_the_coupling_eV": 6.55, "valence_top_at": "zone-boundary point k = (0, 0, 0.5)", "conduction_bottom_at": "near k = (0.92, 0, −0.04)", "valence_spin_splitting_meV": 0, "valence_spin_splitting_coefficient_α_eV_Å": 0, "conduction_spin_splitting_meV": 0, "conduction_spin_splitting_coefficient_α_eV_Å": 0}, "structure": {"cell": {"a": 7.724, "b": 4.424, "c": 7.252, "beta": 109.02}, "sites": [["Sr", "2a", 0, 0, 0], ["H", "4i", 0.4537, 0, 0.5052], ["Cl", "4i", 0.2713, 0, 0.8003]], "relaxed_in": "r²SCAN+rVV10", "starting_structure": "a calculated one from the Alexandria database"}, "ground_state": {"method": "r²SCAN+rVV10", "program": "dft", "energy_above_hull_meV_per_atom": 75, "magnetic_order": "none"}, "notes_on_the_results": {"notes": ["Without the coupling, neither edge is a threefold level that lies clear of the other bands, so no split-off energy is given."]}, "run_times": {"this_property": ["r²SCAN single point, 2 runs (5 atoms): 7 s (75 k-points) and 16 s (375 k-points) on 4 vCPUs (Intel Xeon).", "r²SCAN single point with band energies, 2 runs (5 atoms, 75 k-points): 7 s (bands at 22 k-points) and 11 s (bands at 161 k-points) on 4 vCPUs (Intel Xeon).", "r²SCAN+SOC single point with band energies (5 atoms, 75 k-points, with a search for the band edges over many further k-points): 10 s on 16 vCPUs (Intel Xeon).", "Together these used 5.4 vCPU-minutes."]}}